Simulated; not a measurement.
{"formula": "C5H5NO5S", "space_group": "P2_12_12_1", "property": "effective masses", "method": {"name": "r²SCAN+rVV10 without spin–orbit coupling or phonons, as the bare bands' conductivity masses, averaged over each edge's carriers at 300 K", "program": "The DFT code and BoltzTraP2 26.3.1"}, "notes": ["A carrier's mass is the harmonic mean over directions.", "The distance to the next band is the least at one k-point, among the states within 0.1 eV of the edge.", "A density-of-states mass gives the effective density of states at 300 K, and can lie under the conductivity mass where a band isn't parabolic.", "Values are capped at 50 mₑ. A heavier mass is only rough, and the interpolation's noise can make it far too light.", "Coordinates of k are in the reciprocal axes of the conventional cell.", "The remaining notes are on the crystal's structure and ground state.", "In a crystal of molecules, the gap in r²SCAN+rVV10 was typically 35 to 45% narrower than by G₀W₀ in our tests."], "structure": {"cell": {"a": 6.318, "b": 6.445, "c": 16.318}, "sites": [["C", "4a", 0.0989, 0.0772, 0.3229], ["C", "4a", 0.1269, 0.1186, 0.4139], ["C", "4a", 0.1605, 0.7581, 0.384], ["C", "4a", 0.1837, 0.9164, 0.451], ["C", "4a", 0.2251, 0.8367, 0.7704], ["H", "4a", 0.0535, 0.6326, 0.1988], ["H", "4a", 0.0354, 0.2375, 0.4443], ["H", "4a", 0.1488, 0.8706, 0.5133], ["H", "4a", 0.2066, 0.6701, 0.779], ["H", "4a", 0.2459, 0.8747, 0.7061], ["O", "4a", 0.0305, 0.9447, 0.7936], ["O", "4a", 0.1066, 0.8537, 0.3133], ["O", "4a", 0.1283, 0.1984, 0.61], ["O", "4a", 0.1728, 0.5725, 0.389], ["O", "4a", 0.187, 0.5772, 0.5984], ["N", "4a", 0.1576, 0.9163, 0.9443], ["S", "4a", 0.0506, 0.4061, 0.616]], "relaxed_in": "r²SCAN+rVV10", "starting_structure": "a measured one from the Crystallography Open Database"}, "values": {"electron_mass_mₑ": 7.8, "electron_masses_by_direction_mₑ": {"along b": 3.3, "along a": 13, "along c": "over 50"}, "electron_density_of_states_mass_mₑ": 14, "effective_density_of_conduction_states_at_300_K_per_cm3": 1.3e+21, "conduction_bottom_at": "near k = (0.37, 0.5, 0)", "distance_to_the_next_conduction_band_eV": 0.0, "hole_mass_mₑ": 6.2, "hole_masses_by_direction_mₑ": {"along a": 4.8, "along c": 5.5, "along b": 10}, "hole_density_of_states_mass_mₑ": 4.8, "effective_density_of_valence_states_at_300_K_per_cm3": 2.7e+20, "valence_top_at": "Γ", "distance_to_the_next_valence_band_eV": 0.0}, "ground_state": {"method": "r²SCAN+rVV10", "program": "dft", "energy_above_hull_meV_per_atom": 353, "magnetic_order": "none"}, "notes_on_the_results": {"notes": ["Electrons, whose edge lies at a point near k = (0.37, 0.5, 0): 3.31 mₑ along b, 13.2 along a and 200 along c, with a harmonic mean of 7.84. Their density-of-states mass, with all bands and valleys, is 13.6 mₑ. Two bands meet at the edge, to within 5 meV.", "The remaining notes are on the crystal's structure and ground state.", "Its volume ends 7% smaller than in the measured structure from which it began. The calculation leaves out thermal and zero-point expansion."], "on_the_method": {"known_error": "We have no test on crystals of molecules or on bands as narrow as its electrons' and holes', whose masses depend strongly on the functional, and whose real carriers often hop as small polarons."}}, "run_times": {"this_property": ["r²SCAN+rVV10 single point with band energies, 6 runs (68 atoms, 18 k-points): from 19 s (bands at 2 k-points) to 6.4 min (bands at 320 k-points) on 16 vCPUs, summing to 14 min.", "BoltzTraP2, band interpolation and Boltzmann transport (68 atoms, 8 bands, 193 irreducible k-points): 3 s on 4 vCPUs (Intel Xeon).", "Together these used 3.7 vCPU-hours."]}}